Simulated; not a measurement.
{"formula": "AgC2N3", "space_group": "Pnma", "property": "infrared spectrum", "method": {"name": "r²SCAN+rVV10, from the harmonic vibrations at Γ and the Born charges, with the response to a field in r²SCAN", "program": "dft", "known_error": "In our tests of r²SCAN on 200 measured infrared and Raman lines of 41 crystals, half of the frequencies were within 1.6% and nine in ten within 7%, soft ones worst, but no intensity was compared with a measurement."}, "notes": ["By symmetry, the optical modes are 12Ag + 6B1g + 12B2g + 6B3g, seen in Raman spectra alone; 11B1u + 5B2u + 11B3u, seen in infrared spectra alone; and 6Au, seen in neither.", "The lines are at their harmonic, transverse frequencies, and a negative one is imaginary. Stability away from Γ wasn't calculated. Intensities are areas, averaged over directions and for a mole of the formula as it's written. A relative one has the largest as 100, and is null where symmetry forbids the line. Brackets give the direction of the field that is absorbed. Only the main shares of the kinetic energy are given. A line with no motion named may still stretch bonds.", "The remaining notes are on the crystal's structure and ground state.", "The gap in r²SCAN+rVV10 is typically 20 to 30% too narrow, by our tests."], "caution": "The crystal's structure or ground state is in some doubt; see the notes after the results.", "values": {"infrared_active_lines": 27, "strongest_line_cm-1": null, "as_calculated_for_the_unstable_structure": {"strongest_line_cm-1": 2269, "its_intensity_km_per_mol": 2874, "total_intensity_km_per_mol": 4093, "highest_polar_longitudinal_frequency_cm-1": 2349, "lines": [{"frequency_cm-1": -60, "symmetry": "B1g", "relative_intensity": null, "raman_active": true, "kinetic_energy": "N 92%", "motion": "turns C₂N₃ groups"}, {"frequency_cm-1": -56, "symmetry": "Au", "relative_intensity": null, "raman_active": false, "kinetic_energy": "N 92%", "motion": "turns C₂N₃ groups"}, {"frequency_cm-1": -55, "symmetry": "B3g", "relative_intensity": null, "raman_active": true, "kinetic_energy": "N 95%", "motion": "turns C₂N₃ groups"}, {"frequency_cm-1": -41, "symmetry": "B2u (∥ b)", "relative_intensity": 0, "raman_active": false, "kinetic_energy": "N 78%", "motion": "turns C₂N₃ groups"}, {"frequency_cm-1": 16, "symmetry": "Au", "relative_intensity": null, "raman_active": false, "kinetic_energy": "Ag 85%"}, {"frequency_cm-1": 21, "symmetry": "B3g", "relative_intensity": null, "raman_active": true, "kinetic_energy": "Ag 57%, N 29%"}, {"frequency_cm-1": 32, "symmetry": "B3u (∥ a)", "relative_intensity": 0, "raman_active": false, "kinetic_energy": "Ag 83%"}, {"frequency_cm-1": 35, "symmetry": "B1g", "relative_intensity": null, "raman_active": true, "kinetic_energy": "Ag 91%"}, {"frequency_cm-1": 42, "symmetry": "Ag", "relative_intensity": null, "raman_active": true, "kinetic_energy": "Ag 74%, N 17%"}, {"frequency_cm-1": 50, "symmetry": "B2g", "relative_intensity": null, "raman_active": true, "kinetic_energy": "Ag 95%"}, {"frequency_cm-1": 51, "symmetry": "B3g", "relative_intensity": null, "raman_active": true, "kinetic_energy": "N 42%, Ag 41%, C 17%"}, {"frequency_cm-1": 57, "symmetry": "Ag", "relative_intensity": null, "raman_active": true, "kinetic_energy": "Ag 90%"}, {"frequency_cm-1": 59, "symmetry": "Au", "relative_intensity": null, "raman_active": false, "kinetic_energy": "N 70%, C 18%"}, {"frequency_cm-1": 59, "symmetry": "B2u (∥ b)", "relative_intensity": 0, "raman_active": false, "kinetic_energy": "N 78%", "motion": "turns C₂N₃ groups"}, {"frequency_cm-1": 59, "symmetry": "B1g", "relative_intensity": null, "raman_active": true, "kinetic_energy": "N 75%, C 17%", "motion": "turns C₂N₃ groups"}, {"frequency_cm-1": 63, "symmetry": "B1u (∥ c)", "relative_intensity": 0, "raman_active": false, "kinetic_energy": "Ag 68%, N 21%"}, {"frequency_cm-1": 68, "symmetry": "B2u (∥ b)", "relative_intensity": 0, "raman_active": false, "kinetic_energy": "N 69%, Ag 18%"}, {"frequency_cm-1": 82, "symmetry": "Au", "relative_intensity": null, "raman_active": false, "kinetic_energy": "N 73%, C 23%", "motion": "turns C₂N₃ groups"}, {"frequency_cm-1": 84, "symmetry": "B2g", "relative_intensity": null, "raman_active": true, "kinetic_energy": "Ag 45%, N 39%, C 16%"}, {"frequency_cm-1": 87, "symmetry": "B3u (∥ a)", "relative_intensity": 0, "raman_active": false, "kinetic_energy": "N 63%, C 21%, Ag 16%"}, {"frequency_cm-1": 106, "symmetry": "B1u (∥ c)", "relative_intensity": 0, "raman_active": false, "kinetic_energy": "N 74%", "motion": "turns C₂N₃ groups"}, {"frequency_cm-1": 114, "symmetry": "B1g", "relative_intensity": null, "raman_active": true, "kinetic_energy": "N 74%, C 26%", "motion": "shifts C₂N₃ groups"}, {"frequency_cm-1": 118, "symmetry": "B3g", "relative_intensity": null, "raman_active": true, "kinetic_energy": "N 82%, C 17%", "motion": "turns C₂N₃ groups"}, {"frequency_cm-1": 131, "symmetry": "B2g", "relative_intensity": null, "raman_active": true, "kinetic_energy": "N 66%, C 26%"}, {"frequency_cm-1": 132, "symmetry": "Ag", "relative_intensity": null, "raman_active": true, "kinetic_energy": "N 65%, C 32%", "motion": "shifts C₂N₃ groups"}, {"frequency_cm-1": 149, "symmetry": "B3u (∥ a)", "relative_intensity": 0, "raman_active": false, "kinetic_energy": "N 78%, C 17%"}, {"frequency_cm-1": 166, "symmetry": "B1u (∥ c)", "relative_intensity": 0, "raman_active": false, "kinetic_energy": "N 71%, C 20%"}, {"frequency_cm-1": 175, "symmetry": "Ag", "relative_intensity": null, "raman_active": true, "kinetic_energy": "N 75%, C 23%"}, {"frequency_cm-1": 184, "symmetry": "Ag", "relative_intensity": null, "raman_active": true, "kinetic_energy": "N 88%"}, {"frequency_cm-1": 202, "symmetry": "B2g", "relative_intensity": null, "raman_active": true, "kinetic_energy": "N 80%"}, {"frequency_cm-1": 238, "symmetry": "B3u (∥ a)", "relative_intensity": 0, "raman_active": false, "kinetic_energy": "N 74%, C 25%", "motion": "bends C₂N₃ groups"}, {"frequency_cm-1": 248, "symmetry": "B1u (∥ c)", "relative_intensity": 0, "raman_active": false, "kinetic_energy": "Ag 43%, N 35%, C 22%"}, {"frequency_cm-1": 251, "symmetry": "B2g", "relative_intensity": null, "raman_active": true, "kinetic_energy": "N 54%, Ag 27%, C 19%"}, {"frequency_cm-1": 269, "symmetry": "B2g", "relative_intensity": null, "raman_active": true, "kinetic_energy": "N 58%, C 29%"}, {"frequency_cm-1": 283, "symmetry": "B1u (∥ c)", "relative_intensity": 0, "raman_active": false, "kinetic_energy": "N 75%, C 20%"}, {"frequency_cm-1": 333, "symmetry": "B3u (∥ a)", "relative_intensity": 0, "raman_active": false, "kinetic_energy": "N 48%, Ag 34%, C 18%", "motion": "stretches Ag–N"}, {"frequency_cm-1": 351, "symmetry": "Ag", "relative_intensity": null, "raman_active": true, "kinetic_energy": "N 50%, Ag 30%, C 20%", "motion": "stretches Ag–N"}, {"frequency_cm-1": 468, "symmetry": "B2u (∥ b)", "relative_intensity": 2, "raman_active": false, "kinetic_energy": "C 65%, N 35%", "motion": "bends C₂N₃ groups"}, {"frequency_cm-1": 469, "symmetry": "B3g", "relative_intensity": null, "raman_active": true, "kinetic_energy": "C 65%, N 35%", "motion": "bends C₂N₃ groups"}, {"frequency_cm-1": 469, "symmetry": "B1g", "relative_intensity": null, "raman_active": true, "kinetic_energy": "C 64%, N 36%", "motion": "bends C₂N₃ groups"}, {"frequency_cm-1": 470, "symmetry": "Au", "relative_intensity": null, "raman_active": false, "kinetic_energy": "C 65%, N 35%", "motion": "bends C₂N₃ groups"}, {"frequency_cm-1": 497, "symmetry": "B1u (∥ c)", "relative_intensity": 0, "raman_active": false, "kinetic_energy": "C 81%, N 19%", "motion": "bends C₂N₃ groups"}, {"frequency_cm-1": 500, "symmetry": "Ag", "relative_intensity": null, "raman_active": true, "kinetic_energy": "C 81%, N 19%", "motion": "bends C₂N₃ groups"}, {"frequency_cm-1": 502, "symmetry": "B3u (∥ a)", "relative_intensity": 0, "raman_active": false, "kinetic_energy": "C 82%, N 18%", "motion": "bends C₂N₃ groups"}, {"frequency_cm-1": 509, "symmetry": "B2g", "relative_intensity": null, "raman_active": true, "kinetic_energy": "C 81%, N 19%", "motion": "bends C₂N₃ groups"}, {"frequency_cm-1": 512, "symmetry": "B2u (∥ b)", "relative_intensity": 0, "raman_active": false, "kinetic_energy": "C 84%, N 16%", "motion": "bends C₂N₃ groups"}, {"frequency_cm-1": 513, "symmetry": "B3g", "relative_intensity": null, "raman_active": true, "kinetic_energy": "C 84%, N 16%", "motion": "bends C₂N₃ groups"}, {"frequency_cm-1": 514, "symmetry": "Au", "relative_intensity": null, "raman_active": false, "kinetic_energy": "C 84%, N 16%", "motion": "bends C₂N₃ groups"}, {"frequency_cm-1": 515, "symmetry": "B1g", "relative_intensity": null, "raman_active": true, "kinetic_energy": "C 84%, N 16%", "motion": "bends C₂N₃ groups"}, {"frequency_cm-1": 630, "symmetry": "Ag", "relative_intensity": null, "raman_active": true, "kinetic_energy": "C 67%, N 33%", "motion": "bends C₂N₃ groups"}, {"frequency_cm-1": 633, "symmetry": "B1u (∥ c)", "relative_intensity": 2, "raman_active": false, "kinetic_energy": "C 65%, N 34%", "motion": "bends C₂N₃ groups"}, {"frequency_cm-1": 639, "symmetry": "B3u (∥ a)", "relative_intensity": 0, "raman_active": false, "kinetic_energy": "C 65%, N 35%", "motion": "bends C₂N₃ groups"}, {"frequency_cm-1": 643, "symmetry": "B2g", "relative_intensity": null, "raman_active": true, "kinetic_energy": "C 64%, N 35%", "motion": "bends C₂N₃ groups"}, {"frequency_cm-1": 952, "symmetry": "B3u (∥ a)", "relative_intensity": 0, "raman_active": false, "kinetic_energy": "N 80%, C 20%", "motion": "stretches C–N symmetrically"}, {"frequency_cm-1": 959, "symmetry": "B1u (∥ c)", "relative_intensity": 1, "raman_active": false, "kinetic_energy": "N 79%, C 21%", "motion": "stretches C–N symmetrically"}, {"frequency_cm-1": 960, "symmetry": "Ag", "relative_intensity": null, "raman_active": true, "kinetic_energy": "N 79%, C 21%", "motion": "stretches C–N symmetrically"}, {"frequency_cm-1": 961, "symmetry": "B2g", "relative_intensity": null, "raman_active": true, "kinetic_energy": "N 79%, C 21%", "motion": "stretches C–N symmetrically"}, {"frequency_cm-1": 1456, "symmetry": "B3u (∥ a)", "relative_intensity": 11, "raman_active": false, "kinetic_energy": "N 98%", "motion": "stretches C–N antisymmetrically"}, {"frequency_cm-1": 1459, "symmetry": "Ag", "relative_intensity": null, "raman_active": true, "kinetic_energy": "N 99%", "motion": "stretches C–N antisymmetrically"}, {"frequency_cm-1": 1463, "symmetry": "B1u (∥ c)", "relative_intensity": 0, "raman_active": false, "kinetic_energy": "N 99%", "motion": "stretches C–N antisymmetrically"}, {"frequency_cm-1": 1466, "symmetry": "B2g", "relative_intensity": null, "raman_active": true, "kinetic_energy": "N 99%", "motion": "stretches C–N antisymmetrically"}, {"frequency_cm-1": 2269, "symmetry": "B3u (∥ a)", "relative_intensity": 100, "raman_active": false, "kinetic_energy": "C 64%, N 36%", "motion": "stretches C–N"}, {"frequency_cm-1": 2285, "symmetry": "Ag", "relative_intensity": null, "raman_active": true, "kinetic_energy": "C 65%, N 35%", "motion": "stretches C–N"}, {"frequency_cm-1": 2287, "symmetry": "B1u (∥ c)", "relative_intensity": 2, "raman_active": false, "kinetic_energy": "C 65%, N 35%", "motion": "stretches C–N"}, {"frequency_cm-1": 2307, "symmetry": "Ag", "relative_intensity": null, "raman_active": true, "kinetic_energy": "C 66%, N 34%", "motion": "stretches C–N"}, {"frequency_cm-1": 2311, "symmetry": "B2g", "relative_intensity": null, "raman_active": true, "kinetic_energy": "C 66%, N 34%", "motion": "stretches C–N"}, {"frequency_cm-1": 2312, "symmetry": "B1u (∥ c)", "relative_intensity": 17, "raman_active": false, "kinetic_energy": "C 66%, N 34%", "motion": "stretches C–N"}, {"frequency_cm-1": 2315, "symmetry": "B3u (∥ a)", "relative_intensity": 2, "raman_active": false, "kinetic_energy": "C 67%, N 33%", "motion": "stretches C–N"}, {"frequency_cm-1": 2347, "symmetry": "B2g", "relative_intensity": null, "raman_active": true, "kinetic_energy": "C 64%, N 36%", "motion": "stretches C–N"}]}}, "structure": {"cell": {"a": 16.017, "b": 3.399, "c": 6.049}, "sites": [["Ag", "4c", 0.0815, 0.25, 0.103], ["C", "4c", 0.2753, 0.25, 0.9806], ["C", "4c", 0.4109, 0.25, 0.1092], ["N", "4c", 0.2025, 0.25, 0.972], ["N", "4c", 0.3553, 0.25, 0.9564], ["N", "4c", 0.4675, 0.25, 0.2307]], "relaxed_in": "r²SCAN+rVV10", "starting_structure": "a calculated one from the Materials Project"}, "ground_state": {"method": "r²SCAN+rVV10", "program": "dft", "energy_above_hull_meV_per_atom": 423, "magnetic_order": "none"}, "notes_on_the_results": {"notes": ["No line or strength counts as a value, since the structure is unstable.", "The Born charges, as means over directions and each element's atoms, are 1.14 for Ag, 1.43 for C and −1.33 for N.", "An imaginary frequency means that in r²SCAN+rVV10 the crystal would distort along that vibration. Moving the atoms along the vibration at 60i cm⁻¹ would lower the space group to P2_1/c.", "The remaining notes are on the crystal's structure and ground state.", "Another structure of this formula, one from the Materials Project in space group P3_121, lies 11 meV per atom below the crystal."]}, "run_times": {"this_property": ["r²SCAN+rVV10 finite-difference Γ-point phonons with their ground state (24 atoms, 30 k-points): 67 s on 16 vCPUs (AMD EPYC).", "r²SCAN DFPT permittivity and Born charges with their ground state (24 atoms, 30 k-points, 30-point k-mesh for the density and further k-points of its own for the field's response): 26 s on 16 vCPUs (AMD EPYC).", "Together these used 25 vCPU-minutes."]}}